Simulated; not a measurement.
{"formula": "C4H6AgN3", "space_group": "I-42d", "property": "electronic permittivity and Born charges", "method": {"name": "HSE06 perturbation theory, with the ions held, on the structure from r²SCAN+rVV10", "program": "dft", "known_error": "In our tests of HSE06 on 19 crystals without moments, the electronic permittivity was typically 2% from the measured one, and at worst 35% too low, but no tested crystal was molecular or hydrogen-bonded."}, "notes": ["The indices and the reflectance, at normal incidence, hold well below the gap and above the vibrations, and the polarisability is by Clausius and Mossotti's relation. A single permittivity is a mean over directions, and the single index and the reflectance follow from the mean electronic permittivity. The principal indices are listed lowest first, and the birefringence is their spread.", "Tensors have x along a and y in the plane of a and b, and a Born tensor is that of the atom at its site's listed position, with a row for each direction of the field. An element's sites are numbered in the structure's order.", "The structure's stability wasn't tested in HSE06.", "The remaining notes are on the crystal's structure and ground state.", "The gap in r²SCAN+rVV10 is typically 20 to 30% too narrow, by our tests."], "caution": "Some of these results are doubtful; see the notes after them.", "structure": {"cell": {"a": 14.864, "c": 4.901}, "sites": [["Ag", "8d", 0.1836, 0.25, 0.125], ["C", "16e", 0.0027, 0.639, 0.5018], ["C", "16e", 0.0325, 0.7025, 0.2869], ["N", "8d", 0.0233, 0.25, 0.125], ["N", "16e", 0.1183, 0.7194, 0.2301], ["H", "16e", 0.0483, 0.17, 0.6186], ["H", "16e", 0.0278, 0.0789, 0.8372], ["H", "16e", 0.0597, 0.619, 0.6281]], "relaxed_in": "r²SCAN+rVV10", "starting_structure": "a measured one from the Crystallography Open Database"}, "values": {"electronic_permittivity": 2.9, "refractive_index": 1.7, "principal_refractive_indices": [1.673, 1.718, 1.718], "birefringence": 0.045, "reflectance_below_the_gap": 0.068, "electronic_polarisability_Å3_per_formula_unit": 12.5, "electronic_permittivity_tensor": [[2.95, 0, 0], [0, 2.95, 0], [0, 0, 2.8]], "born_charges_e": [{"site": "Ag", "mean": 1.01, "tensor": [[1.28, 0, 0], [0, 1.13, 0.23], [0, 0.31, 0.63]]}, {"site": "C1", "mean": -0.03, "tensor": [[-0.05, -0.01, 0.01], [-0.05, -0.02, 0.04], [0.11, 0.11, -0.01]]}, {"site": "C2", "mean": 0.52, "tensor": [[0.72, -0.04, 0.03], [-0.08, 0.4, -0.36], [0.14, -0.37, 0.45]]}, {"site": "N1", "mean": -1.01, "tensor": [[-1.52, 0, 0], [0, -0.69, -0.42], [0, -0.45, -0.82]]}, {"site": "N2", "mean": -0.6, "tensor": [[-0.92, 0.28, -0.28], [-0.01, -0.44, 0.07], [-0.01, 0.02, -0.44]]}, {"site": "H1", "mean": 0.04, "tensor": [[0.05, -0.1, 0.13], [-0.04, 0.03, -0.07], [0.11, 0, 0.05]]}, {"site": "H2", "mean": 0.01, "tensor": [[0.14, 0.12, -0.01], [0.11, -0.1, 0.05], [0, -0.02, -0.01]]}, {"site": "H3", "mean": 0.05, "tensor": [[-0.03, -0.02, -0.04], [0.03, 0.12, 0.06], [-0.1, 0.03, 0.06]]}]}, "ground_state": {"method": "r²SCAN+rVV10", "program": "dft", "energy_above_hull_meV_per_atom": 179, "magnetic_order": "none"}, "notes_on_the_results": {"notes": ["Those differ slightly, which adds to the error of any difference between the runs, and can by itself fail a check.", "The field's k-mesh was a little too coarse. So HSE06's response is corrected by two thirds of the change that r²SCAN shows from that mesh to a converged one, since HSE06's electronic permittivity changed by about that share in our tests. Uncorrected, the mean electronic permittivity is 2.87.", "The remaining notes are on the crystal's structure and ground state.", "Its volume ends 7% smaller than in the measured structure from which it began.", "Learned potentials relaxed some other structures of this formula and put them higher, and DFT didn't calculate them, so one may still be lower."]}, "run_times": {"this_property": ["HSE06 single point (56 atoms, 5 k-points): 28 s on 16 vCPUs (Intel Xeon).", "HSE06 DFPT permittivity and Born charges with their ground state (56 atoms, 5 k-points): 10 min on 16 vCPUs (Intel Xeon).", "r²SCAN DFPT permittivity and Born charges with their ground state (56 atoms, 5 k-points): 2.0 min on 16 vCPUs (Intel Xeon).", "r²SCAN DFPT permittivity and Born charges with their ground state (56 atoms, 24 k-points, further k-points of its own for the field's response): 17 s on 16 vCPUs (AMD EPYC).", "Together these used 3.4 vCPU-hours."]}}